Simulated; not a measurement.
{"step": "Ni(iPr-amd)2* → Ni(iPr-amd)* + iPr-amd*", "abbreviations": {"iPr-amd": "N,N'-diisopropylacetamidinate, C8H17N2"}, "face": "NiAl(100)", "about": "Part of a network of reactions for the thermal atomic layer deposition of NiAl on itself. The slab was cut from the crystal at rev-vdW-DF2's lattice (a = 2.881 Å), and is 8.6 Å thick, with its lowest 57% of atoms held and Al outermost. In rev-vdW-DF2 its surface energy is 26% above that of the lowest face that was tried, (110), at chemical potentials midway between those of the film's equilibria with its two neighbouring solids. In rev-vdW-DF2's tests of this slab with Cl, CO and an adatom, a finer k-mesh than the energies' moved an energy of adsorption by up to 0.02 eV (1.4%), a wider cell (where the site was the same) by 0.007 eV (0.4%), and more held layers by 0.03 eV (1.9%), where the percentages are of those energies' mean size.", "method": "Plane-wave PAW DFT in our DFT code. rev-vdW-DF2 made the structures and vibrations, from starts that learned potentials proposed, and r²SCAN+rVV10, optB88-vdW and RPBE are single points on those structures. optB88-vdW is close kin to rev-vdW-DF2, so their agreement shows little, and RPBE has no dispersion, so it binds large fragments too weakly. A star marks what is adsorbed. Each fragment is alone in its cell on a clean face, where a film that grows is crowded and rough. Energies are electronic, with no zero-point energy unless they say so. The slab is Al72Ni54, with its lowest 72 atoms held, in a cell of 1.49 nm² by 30 Å, with a dipole correction. Its k-mesh is 2×2 shifted for structures and 3×3 shifted for energies, which are extrapolated from a Gaussian smearing of 0.2 eV. Each energy had a search for lower electronic states. rev-vdW-DF2's also tested for a magnet, and the other methods have spin only where it found one. Wavenumbers are with the slab held still, so by the reduced mass the stretch of a bond to one of its atoms is too low, by up to about half where that atom is much the lighter. Reactants and products are each at their lowest found, and apart, from runs that aren't among those timed here. For a metal complex that any cycle doses, a whole silane, H2, O2, O3 and N2O, that is only among the forms in which it lands from the gas. Free molecules and solids were relaxed in rev-vdW-DF2 too, in cells and meshes of their own, and each method has one cutoff for them and the slab. Atoms count as bonded within 1.22 times the sum of their covalent radii plus 0.1 Å, and hollows of different stacking aren't told apart.", "search": "The learned potential PET-MAD began 32 scans, and refined the lowest. Another learned potential climbed from 32 copies of the lowest tops. DFT tried 3 of the lowest paths, and a lower one may exist. Moves between sites and conformers are taken to be faster than the step. One calculator jumped between all these structures, which is the likely cause of any warning on its trajectory's energy.", "known_errors": ["Against 15 barriers of small molecules on Ru, Rh, Ir and NiAl, derived from measurements (three are those of functionals that match molecular beams, one of them RPBE), the mean absolute error was 0.41 eV (46% of the mean size) in rev-vdW-DF2, 0.50 (55%) in r²SCAN+rVV10, 0.35 (39%) in optB88-vdW and 0.16 (18%) in RPBE. On average rev-vdW-DF2 put the 7 from the gas 0.56 eV (77%) too low, the 5 splittings on the surface 0.29 eV (31%) too low and the 3 recombinations 0.28 eV (22%) too high. In rev-vdW-DF2, 29 differences between them of over 0.2 eV (0.87 on average) were 58% off, and 86% had the right sign. So rev-vdW-DF2 missed our pass mark (0.2 eV and 25%, with differences under 50% off and 85% right in sign). RPBE met it. Trends between faces are barely tested. No measured case had a halogen, a precursor or a large ligand, or was on Mo or a silicide.", "In all 26 whole reactions that were checked against tabulated enthalpies (of metal halides, carbonyls and RuO₄), all four methods put the way from the gaseous precursor to the film too far uphill, by a mean 1.6 to 1.9 eV a molecule (47% to 57% of the mean size). Their spread doesn't show this error, and how it's shared among the steps is unknown.", "A random 162 steps were searched again on PET-MAD alone, about three times as hard and from another seed. In rev-vdW-DF2 its top was over 0.1 eV lower (about 14% of a typical barrier) in 24, and that much higher in 11. Only 10 of the lower ones were converged saddles that lead to the products, and those were at most 0.5 eV lower.", "As a test of the program alone, VASP made r²SCAN+rVV10 single points on the same structures for 1099 steps of smaller fragments without spin. Its barriers differed from our DFT code's by a mean 0.004 eV (0.6% of their mean size), and by at most 0.03."], "outcome": "On the lowest proposed path DFT couldn't converge this step's saddle, so the barrier is only an estimate, which may be too high or too low. The top is no stationary point: DFT relaxed it with its reacting coordinates held where PET-MAD's path was highest, and with springs on any other bond within the adsorbate that was about to part. Its distances from the slab were held too, as a first relaxation slid away from that point or was otherwise unsound. ", "reaction_energy_eV": {"rev-vdW-DF2": -5.87, "r²SCAN+rVV10": -6.16, "optB88-vdW": -5.76, "RPBE": -4.67, "range": "1.49 eV, 27% of their mean size (0.40 eV without RPBE)", "signs": "agree"}, "in_rev-vdW-DF2": {"apart": {"Ni(iPr-amd)2*": "no bond to the slab", "Ni(iPr-amd)*": "Ni to 4 Al and 1 Ni; C to 1 Al; N to 1 Al; N to 2 Al", "iPr-amd*": "N to 1 Al (×2)"}, "at_the_top": {"bonds_to_the_slab_Å": {"H47–Al(s)": [2.02]}, "own_bonds_Å": {"C2–C6": 1.5, "Ni1–N7": 1.91, "C6–N7": 1.35, "N7–C8": 1.47, "C8–C10": 1.53, "C8–C14": 1.53, "Ni1–N18": 1.94, "C6–N18": 1.32, "N18–C19": 1.46, "C19–C21": 1.53, "C19–C25": 1.53, "C29–C33": 1.5, "Ni1–N34": 1.95, "C33–N34": 1.33, "N34–C35": 1.46, "C35–C37": 1.52, "C35–C41": 1.53, "Ni1–N45": 1.91, "C33–N45": 1.34, "N45–C46": 1.44, "C46–H47": 1.16, "C46–C48": 1.53, "C46–C52": 1.51}, "bader_charge_e": -0.28, "bader_charges_e": {"Ni1": 0.83, "C2": 0.01, "C6": 1.02, "N7": -1.07, "C8": 0.37, "C10": 0.02, "C14": 0.02, "N18": -1.15, "C19": 0.39, "C21": 0.03, "C25": -0.0, "C29": -0.01, "C33": 0.98, "N34": -1.11, "C35": 0.38, "C37": 0.02, "C41": 0.02, "N45": -1.11, "C46": 0.39, "C48": 0.02, "C52": 0.0}, "work_function_eV": {"clean": 4.24, "with_it": 3.29}, "largest_move_of_a_slab_atom_Å": 0.1, "wavenumbers_cm-1": "15 20 25 28 36 43 53 66 72 76 79 94 98 104 117 125 129 151 154 169 179 188 191 206 212 221 227 233 235 248 252 264 272 282 292 297 306 337 364 374 390 398 417 422 433 450 462 479 495 521 523 553 563 631 667 781 809 813 818 865 867 886 891 897 907 917 918 920 924 927 940 984 989 993 1004 1038 1046 1101 1103 1106 1108 1116 1119 1135 1145 1152 1158 1173 1178 1220 1248 1289 1293 1303 1317 1325 1326 1329 1334 1337 1341 1342 1345 1351 1355 1359 1365 1390 1401 1405 1407 1411 1412 1416 1427 1430 1431 1433 1434 1437 1438 1441 1445 1448 1449 1452 1455 1455 1470 1477 1536 2276 2887 2896 2901 2906 2909 2919 2930 2932 2935 2941 2942 2943 2960 2975 2977 2979 2982 2989 2995 2996 3001 3002 3003 3003 3005 3007 3014 3017 3019 3030 3039 3043 3074"}}, "notes": ["Ni(iPr-amd)2* is taken as it lands from the gas, with no full bond from its Ni to the slab. A form with one may be much lower, and may be the one in which it lands on another face.", "In RPBE the reactant lies above the free molecule at this structure, so that method's rates here mean little."], "run_times": ["a search for a fragment's poses with the learned potential PET-MAD (181 atoms): 2,712 s on 16 vCPUs (AMD EPYC).", "a search for a step's saddles with the learned potential PET-MAD (181 atoms): 4,565 s on 16 vCPUs (AMD EPYC).", "rev-vdW-DF2 search for a saddle and its ends in our DFT code, with the learned potential PET-MAD choosing the steps (181 atoms): 5,810 s on 16 vCPUs (AMD EPYC).", "rev-vdW-DF2 relaxation of a slab in our DFT code (126 atoms): 69 s on 16 vCPUs (Intel Xeon).", "rev-vdW-DF2 single point on a slab in our DFT code, with a search for lower electronic states, 3 runs (126 to 181 atoms): 56 to 1,028 s each on 16 vCPUs (AMD EPYC, Intel Xeon).", "r²SCAN+rVV10 single point on a slab in our DFT code, with a search for lower electronic states, 2 runs (126 to 181 atoms): 351 to 368 s each on 16 vCPUs (AMD EPYC).", "optB88-vdW single point on a slab in our DFT code, with a search for lower electronic states, 2 runs (126 to 181 atoms): 170 to 435 s each on 16 vCPUs (Intel Xeon).", "RPBE single point on a slab in our DFT code, with a search for lower electronic states, 2 runs (126 to 181 atoms): 76 to 147 s each on 16 vCPUs (AMD EPYC, Intel Xeon).", "searches for saddles and their ends with a learned potential, and not DFT (181 atoms): 28 s on one shared H100.", "rev-vdW-DF2 relaxation of a held top in our DFT code, with the learned potential PET-MAD choosing the steps (181 atoms): 145 s on 16 vCPUs (AMD EPYC).", "rev-vdW-DF2 force constants of an adsorbate by finite differences in our DFT code, 10 runs (181 atoms): 981 to 2,733 s each on 16 vCPUs (AMD EPYC, Intel Xeon)."]}